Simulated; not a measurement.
{"formula": "BaErCuS3", "space_group": "Cmcm", "property": "lattice thermal conductivity", "of": {"temperature_K": 300}, "method": {"name": "the phonons' Boltzmann equation with three-phonon, four-phonon and isotope scattering, and wave-like tunnelling between branches, on forces from r²SCAN", "program": "Our DFT code, phono3py 4.13 and FourPhonon 1.3, with our own scripts for the force constants", "known_error": "In our test of r²SCAN near 300 K on 44 crystals that are bonded in three dimensions, it lay typically 13% above single crystals' measured values and 50% above polycrystals', and one in ten was off by a factor of 2."}, "notes": ["The crystal is taken as perfectly ordered, and any mixing of its elements on one kind of site, as in a solid solution, would usually lower the conductivity, and greatly if their masses differ widely.", "The conductivity is a mean over directions, for the perfect lattice as it is at 0 K, whether or not that survives to this temperature.", "The force constants were fitted to the forces in 118 randomly displaced supercells, with Born charges found by perturbation theory in our DFT code with r²SCAN.", "The strongest bonds set the cubic forces' share, which says little of a loosely held atom.", "The carriers' medians are weighted by the heat that each mode carries, and that of the free path needn't be the product of the other two. These medians follow whichever modes still carry the heat, so more scattering can raise them.", "The carriers' speed along a direction is only its part that way, and the figures that name no direction are of the mean.", "Branches are counted from the lowest at each wavevector.", "The phonons' mesh has 750 wavevectors, and a listed mode's share of the heat is that of all its equivalent wavevectors together. The modes nearest Γ also stand for the longer waves that the mesh misses, so their shares, and those of the lowest frequencies, depend on the mesh. The four-phonon rates are sampled at random, so the lifetime and share of a mode that is scattered mostly that way can be far off.", "Tunnelling between branches is in the conductivity, and is left out of the shares of the heat and of the medians.", "The 4f levels of Er, which scatter phonons and hold heat in a real crystal, are left out.", "An element's sites are numbered in the order in which the structure lists them.", "Wavevectors q are in the reciprocal axes of the conventional cell. After ≡ comes the shortest equivalent one.", "Our tests of these vibrations against measurement had no crystal with a partly filled 4f shell in the core.", "The remaining notes are on the crystal's structure and ground state.", "Er is calculated as trivalent, with its 4f electrons held in the core, so their moment and levels are left out. Its PAW file is pslibrary's, regenerated with an added f projector that was set by agreement with VASP.", "r²SCAN puts Cu's and Ag's filled d levels too high, so such a compound's gap is typically 0.6 to 1.1 eV too narrow, and can close."], "caution": "The crystal's structure or ground state is in some doubt; see the notes after the results.", "values": {"conductivity_W_per_m_K": 2.9, "conductivity_by_axis_W_per_m_K": {"a": 4.2, "b": 1.9, "c": 2.5}, "isotopically_pure_conductivity_W_per_m_K": 2.9, "conductivity_in_100_nm_grains_W_per_m_K": 2.2, "conductivity_by_axis_within_one_100_nm_grain_W_per_m_K": {"a": 3.3, "b": 1.3, "c": 1.9}, "frequency_below_which_heat_is_carried_in_100_nm_grains_cm-1": {"50%": 68, "90%": 120}, "percent_of_heat_by_the_lowest_three_branches_in_100_nm_grains": 42, "lattice_thermal_diffusivity_mm2_per_s": 1.7, "isochoric_heat_capacity_MJ_per_m3_K": 1.7, "heat_carriers": {"median_free_path_nm": 19, "median_speed_km_per_s": 1.7, "median_lifetime_ps": 12, "percent_of_heat_capacity_that_carries_half_the_heat": 2.0}, "heat_carriers_along_the_best_direction": {"median_speed_km_per_s": 1.5, "median_lifetime_ps": 11, "percent_of_heat_capacity_that_carries_half_the_heat": 1.6}, "heat_carriers_along_the_worst_direction": {"median_speed_km_per_s": 1.4, "median_lifetime_ps": 16, "percent_of_heat_capacity_that_carries_half_the_heat": 0.36}, "frequency_below_which_heat_is_carried_cm-1": {"50%": 58, "90%": 108}, "percent_of_heat_by_frequency_cm-1": {"0 to 20": 12, "20 to 40": 23, "40 to 60": 17, "60 to 80": 22, "80 to 100": 14, "100 to 120": 4, "120 to 140": 3, "over 140": 5}, "percent_of_heat_by_branch": {"1": 14, "2": 15, "3": 24, "4": 6, "5": 9, "6": 6, "7 to 36": 27}, "modes_that_carry_the_most_heat": [{"branch": 3, "at": "q = (0, 1/5, 0)", "equivalent_wavevectors": 2, "frequency_cm-1": 20, "speed_km_per_s": 4.0, "lifetime_ps": 76, "percent_of_heat": 2.6}, {"branch": 3, "at": "q = (1/15, 0, 0)", "equivalent_wavevectors": 2, "frequency_cm-1": 26, "speed_km_per_s": 4.7, "lifetime_ps": 42, "percent_of_heat": 2.5}, {"branch": 2, "at": "q = (1/15, 1/5, 0)", "equivalent_wavevectors": 4, "frequency_cm-1": 18, "speed_km_per_s": 2.4, "lifetime_ps": 74, "percent_of_heat": 1.9}, {"branch": 3, "at": "q = (1/15, 0, 1/5)", "equivalent_wavevectors": 4, "frequency_cm-1": 37, "speed_km_per_s": 3.9, "lifetime_ps": 22, "percent_of_heat": 1.7}, {"branch": 3, "at": "q = (1/15, 1/5, 0)", "equivalent_wavevectors": 4, "frequency_cm-1": 34, "speed_km_per_s": 4.5, "lifetime_ps": 18, "percent_of_heat": 1.6}, {"branch": 3, "at": "q = (0, 0, 1/5)", "equivalent_wavevectors": 2, "frequency_cm-1": 30, "speed_km_per_s": 4.0, "lifetime_ps": 30, "percent_of_heat": 1.6}, {"branch": 3, "at": "q = (1/15, 1/5, 1/5)", "equivalent_wavevectors": 8, "frequency_cm-1": 41, "speed_km_per_s": 3.7, "lifetime_ps": 12, "percent_of_heat": 1.4}, {"branch": 2, "at": "q = (0, 0, 1/5)", "equivalent_wavevectors": 2, "frequency_cm-1": 16, "speed_km_per_s": 2.4, "lifetime_ps": 67, "percent_of_heat": 1.3}], "heat_capacity_weighted_anharmonic_linewidth_percent_of_frequency": 1.8, "cubic_forces_at_classical_thermal_displacements_percent_of_harmonic": 19, "four_phonon_percent_of_heat_carrying_phonons_scattering": 16, "tunnelling_percent_of_conductivity": 5}, "structure": {"cell": {"a": 3.984, "b": 13.522, "c": 10.139}, "sites": [["Ba", "4c", 0, 0.256, 0.25], ["Er", "4a", 0, 0, 0], ["Cu", "4c", 0, 0.5322, 0.25], ["S", "4c", 0, 0.9351, 0.25], ["S", "8f", 0, 0.3696, 0.562]], "relaxed_in": "r²SCAN", "starting_structure": "a calculated one from the Materials Project"}, "ground_state": {"method": "r²SCAN", "program": "our DFT code", "energy_above_hull_meV_per_atom": 0, "magnetic_order_without_4f_moments": "none"}, "notes_on_the_results": {"notes": ["The conductivity would be 23% higher without four-phonon scattering, and 2% lower in the relaxation-time approximation.", "Our own correction for the longest sound waves, which phono3py's mesh samples poorly, gives 9% of the conductivity.", "The grains' walls are taken to scatter every phonon. The conductivity in grains includes 0.13 W/(m K) of tunnelling, which was calculated again with the walls' scattering added to the modes' widths. The values by axis within one grain include tunnelling.", "Tunnelling isn't calculated again for the mean values without four-phonon scattering and with one isotope of each element, but is held at 0.13 W/(m K).", "By the fitted force constants, the lowest optical mode at Γ is 58 cm⁻¹, with 45% of its kinetic energy on Ba, 39% on Er and 11% on S; and the lowest mode of the waves that double the cell, at the zone-boundary point q = (1, 0, 0) ≡ (0, 1, 0), is 26 cm⁻¹, moving the atoms mostly along c, with 41% of its kinetic energy on Er, 30% on Ba, 19% on S (14% on S2) and 10% on Cu. Under 40 cm⁻¹ the fit can be off by tens of cm⁻¹, and can hide a weak instability. A mode can be low because its atoms are heavy, so these shares needn't show which atom is held most loosely.", "A separate calculation of its harmonic spectrum, by frozen waves, found no imaginary mode at its own wavevectors.", "The remaining notes are on the crystal's structure and ground state.", "Learned potentials relaxed some other structures of this formula and put them higher, and DFT didn't calculate them, so one may still be lower."]}, "run_times": {"this_property": ["Drawing of randomly displaced supercells: 2 s on 4 vCPUs (AMD EPYC).", "Our DFT code, r²SCAN single point, 98 runs: from 10 s (36 atoms, 12 k-points) to 45 s (60 atoms, 24 k-points) on 16 vCPUs (AMD EPYC), summing to 28 min.", "Our DFT code, r²SCAN single point, 24 runs: from 20 s (36 atoms, 2×2×2 k-mesh) to 29 s (36 atoms, 8 k-points) on 4 vCPUs (AMD EPYC), summing to 9.7 min.", "Our DFT code, r²SCAN DFPT permittivity and Born charges with their ground state (12 atoms, 81 k-points, 160-point k-mesh for the field's response in a reduced basis, 336-point k-mesh for the sum of the electric susceptibility): 2.8 min on 16 vCPUs (AMD EPYC).", "phono3py and FourPhonon, phonon Boltzmann transport with three-phonon scattering and randomly sampled four-phonon processes, after a fit of force constants to given forces (12 atoms, 750 three-phonon q-points): 3.8 min on 16 vCPUs (AMD EPYC).", "Together these used 9.8 vCPU-hours."]}}